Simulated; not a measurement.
{"formula": "PdSi2P3", "space_group": "Imm2", "property": "optical response and colour of a metal", "method": {"name": "r²SCAN", "program": "dft", "known_error": "In our tests on 21 metals, its reflectance near 633 nm missed the measured one by 4 percentage points in the median, but by 19 to 28 in copper, TiN and AuAl₂, and in an earlier test by 38 in VN."}, "notes": ["The spectrum is that of independent particles, without local fields or spin–orbit coupling. The free electrons' damping isn't calculated, but taken as 0.1 eV. The transitions between bands are smeared by 0.1 eV, and their lifetimes, which would smooth peaks and dips, are left out.", "A reflectance is a flat surface's at normal incidence, and the colour is that of its mirror reflection in daylight. They and ε are means over polarisations. The film is free-standing and has that mean ε, and the sunlight is AM1.5G. The sphere is far smaller than the wavelength, and a value for a range is a mean over photon energy. The dip is the lowest clear local minimum from 390 to 750 nm, and its place is only rough.", "The lowest plasmon is taken as the first energy at which ε₁ rises through zero with an ε₂ under 2, or under 5 if that zero is sharp. The strongest peak of energy loss can lie far higher."], "caution": "Some of these results are doubtful; see the notes after them.", "structure": {"cell": {"a": 3.547, "b": 11.308, "c": 5.483}, "sites": [["Pd", "2a", 0, 0, 0], ["Si", "4d", 0, 0.3325, 0.0135], ["P", "2b", 0, 0.5, 0.2357], ["P", "4d", 0, 0.1706, 0.2591]], "relaxed_in": "r²SCAN", "starting_structure": "a calculated one, made by putting other elements into a structure from the Materials Project or the Crystallography Open Database and relaxing it with the learned potential PET-OMat"}, "values": {"unscreened_plasma_energy_of_free_electrons_eV": 2.13, "least_unscreened_plasma_energy_over_polarisations_eV": 0.66, "polarisation_of_plasmon_and_onset": "along a", "lowest_plasmon_eV": 0.79, "interband_onset_eV": 0.87, "width_of_clear_window_above_plasmon_eV": 0.08, "reflectance_percent": {"450 nm": 46, "550 nm": 42, "633 nm": 36, "650 nm": 36}, "permittivity_at_633_nm": {"ε1": 15, "ε2": 5.5}, "dip_in_reflectance": {"wavelength_nm": 650, "reflectance_percent": 36}, "interband_ε2": {"0.5 eV": 0.16, "0.75 eV": 1.3, "1 eV": 4.2, "1.25 eV": 12, "1.5 eV": 12, "2 eV": 5.7, "3 eV": 21, "5 eV": 9.5}, "colour_CIELAB": {"L*": 70, "a*": -1, "b*": -5, "C*": 5}, "sunlight_absorbed_by_an_opaque_piece_percent": 58, "daylight_through_a_10_nm_film_percent": 33, "width_of_hyperbolic_range_eV": 0.43, "absorption_of_a_small_sphere_in_water_um2_per_um3": {"400 to 700 nm": 6.6, "700 to 1350 nm": 3.3}, "mean_interband_ε2_from_800_to_2500_nm": 6.2}, "ground_state": {"method": "r²SCAN", "program": "dft", "energy_above_hull_meV_per_atom": 20, "magnetic_order": "none"}, "notes_on_the_results": {"notes": ["The free electrons' plasma energy is 2.13 eV (3.6 along a, 0.7 along b and 0.8 along c). The plasmon is given for light polarised along a, where the crystal conducts best. With the transitions between bands, the lowest plasmon lies at 0.79 eV, where that polarisation's ε₁ rises through zero and ε₂, with the free electrons' part, is 3.1. With such a loss a zero counts only if its width is under a fifth of its energy, and this one's width is 0.10 eV, which depends on the assumed damping. By axis, the lowest plasmons are: 0.79 eV along a, none under 8 eV (a zero at 0.12 eV is too damped) along b and none under 8 eV (a zero at 0.14 eV is too damped) along c.", "Up to 8 eV, the mean ε₂ of the transitions between bands has local peaks of 14 at 1.4 eV, 22 at 3.1 eV and 14 at 4.4 eV. For light polarised along a, the ε₂ of the transitions between bands first reaches 1 at 0.87 eV. It stays under 1 from the plasmon up to 0.87 eV, which is a clear window of 0.08 eV, less than the transitions are smeared by.", "At 633 nm, by axis, ε is 5.1 + 5.9i along a, 20 + 3.2i along b and 20 + 7.4i along c. Depending on the polarisation, it reflects 27% along a, 40% along b and 42% along c, a contrast of 15 points.", "Between 0.5 and 5 eV, a small sphere of it in water absorbs with its most prominent peak at 0.74 eV, where its cross-section for each volume is 7.9 μm² per μm³ and ε is −3.1 + 3.4i for the polarisation that absorbs most. By 5 eV that cross-section has risen further, to 50. The sphere's plasmon needs ε₁ near −3.5 and a small ε₂.", "From 0.3 eV, the lowest energy that is looked at, to 0.73 eV the crystal is hyperbolic: ε₁ is negative for one polarisation and positive for another, and in both larger in size than ε₂. The loss matters least at 0.48 eV, where ε is −35 + 11i along a, 16 + 0.71i along b and 18 + 0.56i along c. Its upper end is set by the negative ε₁, and just beyond it ε is −3.1 + 3.4i along a.", "Its free electrons move almost only along one direction. Such a metal often opens a gap by a Peierls distortion, which needs a larger cell or less symmetry than the relaxation allows."]}, "run_times": {"this_property": ["r²SCAN single point with independent-particle optics (6 atoms, 540 k-points, 270-point k-mesh for the optics, 59 bands, k·p interpolation between the k-points): 56 s on 4 vCPUs (AMD EPYC)."]}}